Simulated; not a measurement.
{"series": "Crystals of Hf with 1 ligand bound by 4 C and 1 N, 1 ligand bound by 7 C", "what_changes": "the ligands, or the crystal's form", "about": "These values are gathered from the members' own records, and the series may have further members that aren't given here. A pair of members is compared in the methods that have both. The methods disagree on it if two put it in opposite orders, each by more than any stated margin, and it's otherwise too close to tell if one is within that margin. Signs are counted likewise. A percentage is null where the mean size is within the margin. Agreement between methods doesn't show that they're right.", "quantities": [{"quantity": "the static energy of sublimation, in kJ/mol", "methods_and_checks": ["Plane-wave PAW DFT in VASP 6.6.1, at 520 eV, without spin–orbit coupling. rev-vdW-DF2 relaxed the crystal, with its cell and in its starting symmetry unless a mode at Γ proved clearly unstable, and the free molecule. r²SCAN-D4, r²SCAN+rVV10 and, in all but the dearest crystals, PBE0-D4 are single points on those structures. The compound is taken to stay this crystal and to evaporate whole: melting, other crystal forms, the loss of a ligand and decomposition weren't calculated, so a value doesn't show that it can be sublimed. In a check against measurements, rev-vdW-DF2 met our marks for enthalpies and temperatures, but missed our mark for changes between like compounds. They're mostly halides, carbonyls, cyclopentadienyls and β-diketonates, with no amide or alkoxide. Some vibrations, single points and gases' shapes were redone after its first scores. On 69 measured crystals the enthalpy's mean error was 13% in rev-vdW-DF2, 13% in r²SCAN-D4, 19% in r²SCAN+rVV10 and 11% in PBE0-D4, with biases of +8%, +3%, +17% and +3%. Part of that is the measurements', as two of one compound differ by 13% on average, in the 39 that have several. In rev-vdW-DF2 the change between 92 like pairs was off by 14 kJ/mol (81% of its mean size), with the right sign in 40 of the 53 changes of 10 kJ/mol or more. On 29, the kelvins at which a measured pressure is reached were off by 8%, 12%, 8% and 12%, in that order of methods, and the pressures by a mean 1.0, 1.6, 1.0 and 1.7 powers of ten. For the 16 metal-organics, hypothetical packings included, log10 of the calculated pressure over the measured one averaged +1.2, +1.9, +0.1 and +2.4, and 9 M(acac)3's entropies of sublimation were 12 to 20% too high, which r²SCAN+rVV10's high enthalpies offset. Hypothetical packings were off by 24% in 25 enthalpies and 15% in 6 temperatures, in rev-vdW-DF2. The worst temperature, ZrBr4's, was off by -44%."], "members": [{"member": "Hf(C12H20N)(C7H7) (C12H20N is CC(C)(C)c1ccc(C(C)(C)C)[n-]1; C7H7 is C1=CC=C[CH-]C=C1) in P2_1/c, hypothetical, packed as its analogue in COD 7022359", "rev-vdW-DF2": 123.4, "r²SCAN-D4": 105.4, "r²SCAN+rVV10": 127.1, "PBE0-D4": 100.7}, {"member": "Hf(C14H24N)(C7H7) (C14H24N is Cc1c(C(C)(C)C)[n-]c(C(C)(C)C)c1C; C7H7 is C1=CC=C[CH-]C=C1) in P2_12_12_1, hypothetical, packed as its analogue in COD 7022360", "rev-vdW-DF2": 129.3, "r²SCAN-D4": 110.2, "r²SCAN+rVV10": 133.4, "PBE0-D4": 103.4}], "agreement": {"margin": 2.0, "all methods": {"on_each_member's_sign": {"agree": 2, "disagree": 0}, "on_each_pair's_order": {"agree": 1, "disagree": 0}}, "r²SCAN-D4 against rev-vdW-DF2": {"on_each_member's_sign": {"agree": 2, "disagree": 0}, "on_each_pair's_order": {"agree": 1, "disagree": 0}, "mean_difference": -18.6, "mean_absolute_difference_as_percent_of_the_mean_size": 14.7, "mean_absolute_difference_in_changes_between_members_as_percent_of_their_mean_size": 18.6}, "r²SCAN+rVV10 against rev-vdW-DF2": {"on_each_member's_sign": {"agree": 2, "disagree": 0}, "on_each_pair's_order": {"agree": 1, "disagree": 0}, "mean_difference": 3.9, "mean_absolute_difference_as_percent_of_the_mean_size": 3.1, "mean_absolute_difference_in_changes_between_members_as_percent_of_their_mean_size": 6.8}, "PBE0-D4 against rev-vdW-DF2": {"on_each_member's_sign": {"agree": 2, "disagree": 0}, "on_each_pair's_order": {"agree": 1, "disagree": 0}, "mean_difference": -24.3, "mean_absolute_difference_as_percent_of_the_mean_size": 19.2, "mean_absolute_difference_in_changes_between_members_as_percent_of_their_mean_size": 54.2}}}]}